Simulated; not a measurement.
{"formula": "CuScSe2", "space_group": "P2/m", "property": "orbital make-up of the electronic states", "method": {"name": "r²SCAN, with Löwdin's projections of the states", "program": "our DFT code", "known_error": "In our tests on 61 crystals, our DFT code and VASP agreed within 0.05 eV on a centre and 1 point on a share nine times in ten, but another choice of orbitals often changes a share by 10 to 60% of itself, and typically moves a centre by 0.1 eV, or by 0.3 for an early metal's d and 0.7 for a metal's p."}, "notes": ["Our DFT code projects the states on free atoms' orbitals, made orthogonal by Löwdin's method, and our own script averages over energy, so counts and shares are approximate.", "A shell's centre is the mean energy of the middle 80% of its filled states, over all its element's atoms, and its marks are the means around their 10% and 90% points. Its count includes its share of the bonds, so a formally empty shell has one too.", "Energies are from the valence-band top, and states are counted down to −12 eV, or −17 for Sc 3d and Se 4p. A shell may have gaps between its marks, so its centre is a mean and needn't be a level. Weight in a distant band can pull a mark far out, and the centre too.", "The shares of the highest filled and the lowest empty state are means over any states that are degenerate with them. Those within 0.3 eV can differ, since a flatter band nearby can outweigh that state.", "The rest of the states lies in shells that aren't named, such as most elements' outer s, or in no orbital, as between the atoms. Most metals' empty p shells aren't projected on, so their neighbours' counts and shares take in part of that weight.", "The d shell of Sc is wide enough to take in part of the neighbours' states, so its weight in the filled states can be too high.", "These states are calculated without spin–orbit coupling, which would split Se 4p.", "The remaining notes are on the crystal's structure and ground state.", "r²SCAN puts Cu's and Ag's filled d levels too high, so such a compound's gap is typically 0.6 to 1.1 eV too narrow, and can close."], "structure": {"cell": {"a": 6.34, "b": 3.901, "c": 6.736, "beta": 90.83}, "sites": [["Cu", "2m", 0.3775, 0, 0.3372], ["Sc", "1a", 0, 0, 0], ["Sc", "1f", 0, 0.5, 0.5], ["Se", "2m", 0.2399, 0, 0.6738], ["Se", "2n", 0.2449, 0.5, 0.1649]], "relaxed_in": "r²SCAN", "starting_structure": "a calculated one from the Alexandria database"}, "values": {"filled_shells": {"Cu 3d": {"electrons_per_atom": 9.7, "centre_eV": -2.33, "lower_mark_eV": -4.0, "upper_mark_eV": -1.1}, "Sc 3d": {"electrons_per_atom": 1.7, "centre_eV": null, "lower_mark_eV": null, "upper_mark_eV": -1.1}, "Se 4p": {"electrons_per_atom": 4.8, "centre_eV": -3.48, "lower_mark_eV": -5.4, "upper_mark_eV": -1.1}}, "shares_within_0.3_eV_of_the_valence_band_top_percent": {"Se 4p": 64, "Cu 3d": 30, "Sc 3d": 4, "the rest": 2}, "shares_within_0.3_eV_of_the_conduction_band_bottom_percent": {"Sc 3d": 80, "Se 4p": 7, "Cu 3d": 5, "the rest": 9}, "shares_of_the_highest_filled_state_percent": {"Se 4p": 68, "Cu 3d": 30, "the rest": 2}, "shares_of_the_lowest_empty_state_percent": {"Sc 3d": 85, "Se 4p": 3, "Cu 3d": 3, "the rest": 9}}, "ground_state": {"method": "r²SCAN", "program": "our DFT code", "energy_above_hull_meV_per_atom": 8, "magnetic_order": "none"}, "notes_on_the_results": {"notes": ["Part of Sc 3d lies far down, among the s bands, which pull its lower mark down to −9.0 eV, and can pull its centre too, which comes out at −3.12 eV, so neither is given as a value.", "The remaining notes are on the crystal's structure and ground state.", "The crystal lies 8 meV per atom above another structure of this formula, one from the Materials Project in space group C2/m."]}, "run_times": {"this_property": ["Our DFT code, r²SCAN single point with density of states (8 atoms, 200 k-points, 1,134-point k-mesh for the density of states): 26 s on 16 vCPUs (AMD EPYC)."]}}